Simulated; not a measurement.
{"formula": "CaBeF4", "space_group": "I4_1/amd", "property": "relaxed structure and formation energy", "method": {"name": "r²SCAN", "program": "dft", "known_error": "On oxides and halides in our tests, it missed measured formation enthalpies by 0.07 eV per atom and volumes by 1% on average. Its competing phases and elements may have used any of our builds. Put on one zero, their energies agreed within 0.13 meV per atom in nine of ten, but about one magnetic run in fifty ended in another state."}, "notes": ["A learned potential took the relaxation's first steps, and DFT finished it. No distortion of lower symmetry was looked for, except any that an order of spins or orbitals brings, so the crystal may be unstable against one.", "The hull is built from a list of measured and predicted phases of these elements, in the same method. Most of those were relaxed by a learned potential and then loosely by DFT, which in a few left the potential's cell as it was.", "The formation energy is relative to fcc Ca, hcp Be and F₂ molecules.", "The gap of a halide in r²SCAN is typically 25 to 35% too narrow, by our tests."], "values": {"formation_energy_eV_per_atom": -3.906, "energy_above_hull_meV_per_atom": 0, "cohesive_energy_eV_per_atom": 5.47, "band_gap_eV": 8.95, "gap_is_direct": true, "least_direct_gap_eV": 8.95, "density_g_per_cm3": 2.89, "volume_Å3_per_atom": 11.98, "magnetic_order": "none", "dimensions_of_bonding": 3, "is_polar": false, "nearest_neighbours_Å": {"Be–F": 1.56, "Ca–F": 2.3}, "neighbours": {"Ca": "8 F (4 at 2.30 and 4 at 2.38 Å) [distorted CaF₈ triangular dodecahedron]", "Be": "4 F at 1.56 Å [BeF₄ tetrahedron, angles 103 to 113°]", "F": "1 Be at 1.56 Å and 2 Ca at 2.30 and 2.38 Å"}, "shortest_distances_of_other_pairs_Å": {"Ca–Be": 3.01, "Ca–Ca": 3.77, "Be–Be": 3.77}, "lowest_mixture_of_other_formulas": [{"formula": "BeF2", "space_group": "P3_121", "share_of_atoms": 0.5, "formation_energy_eV_per_atom": -3.503, "structure_is_from": "the Materials Project"}, {"formula": "CaF2", "space_group": "Fm-3m", "share_of_atoms": 0.5, "formation_energy_eV_per_atom": -4.245, "structure_is_from": "the Materials Project"}], "energy_above_that_mixture_meV_per_atom": -32}, "structure": {"origin_choice": 2, "cell": {"a": 6.908, "c": 6.028}, "sites": [["Ca", "4a", 0, 0.75, 0.125], ["Be", "4b", 0, 0.25, 0.375], ["F", "16h", 0, 0.0739, 0.2143]], "relaxed_in": "r²SCAN", "before_relaxation": {"source": "a calculated one from the Open Quantum Materials Database", "space_group": "I4_1/amd", "origin_choice": 2, "cell": {"a": 6.755, "c": 5.948}, "sites": [["Ca", "4a", 0, 0.75, 0.125], ["Be", "4b", 0, 0.25, 0.375], ["F", "16h", 0, 0.0707, 0.2138]]}}, "notes_on_the_results": {"notes": ["Through its 8 F, Ca shares edges with 4 Ca and 2 Be, and corners with 4 Be. Through its 4 F, Be shares edges with 2 Ca, and corners with 4 Ca.", "Another structure of this formula, one built by analogy in space group I4_1/a, lies 12 meV per atom above the crystal.", "The relaxed crystal is itself among the listed phases, one from OQMD.", "No moments survive from a start with parallel spins.", "The band gap is direct, at Γ."]}, "run_times": {"relaxation_and_ground_state": ["The learned potential PET-MAD, first guess at the structure, which DFT may not use (12 atoms): 14 s on 4 vCPUs (Intel Xeon).", "r²SCAN single point, 2 runs (12 atoms): 6 s (4×4×4 k-mesh, spin-polarised) and 8 s (256 k-points) on 4 vCPUs (AMD EPYC).", "r²SCAN relaxation (12 atoms, 4×4×4 k-mesh, 6 steps): 8 s on 4 vCPUs (AMD EPYC).", "r²SCAN single point with band energies, 3 runs (12 atoms, 4×4×4 k-mesh): from 5 s (bands at 10 k-points) to 9 s (bands at 60 k-points) on 4 vCPUs (AMD EPYC), summing to 20 s.", "Together these used 3.7 vCPU-minutes."]}}